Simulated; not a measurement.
{"formula": "Pr4O4(PO4)Cl", "space_group": "Pmn2_1", "property": "infrared spectrum", "method": {"name": "r²SCAN, from the harmonic vibrations at Γ and the Born charges", "program": "our DFT code", "known_error": "In our tests of r²SCAN on 200 measured infrared and Raman lines of 41 crystals, half of the frequencies were within 1.6% and nine in ten within 7%, soft ones worst, but no intensity was compared with a measurement; none of those tests used our PAW files with 4f in the core."}, "notes": ["By symmetry, the optical modes are 19A2, seen in Raman spectra alone; and 22A1 + 18B1 + 22B2, seen in both Raman and infrared spectra.", "Only a few kinds of bond are examined in naming a mode's motion, so it may also stretch others.", "The lines are at their harmonic, transverse frequencies. Stability away from Γ wasn't calculated. Intensities are areas, averaged over directions and for a mole of the formula as it's written. A relative one has the largest as 100, and is null where symmetry forbids the line. Brackets give the direction of the field that is absorbed. Only the main shares of the kinetic energy are given.", "The remaining notes are on the crystal's structure and ground state.", "Pr is calculated as trivalent, with its 4f electrons held in the core, so their moment and levels are left out. Its PAW file is pslibrary's, regenerated with an added f projector that was set by agreement with VASP.", "Pr's filled 4f level can really lie above the anions' bands, and narrow the gap greatly.", "The gap in r²SCAN is usually too narrow, unless a real 4f level lies inside it."], "caution": "Some of these results are doubtful; see the notes after them.", "values": {"infrared_active_lines": 62, "strongest_line_cm-1": 341, "its_intensity_km_per_mol": 1612, "total_intensity_km_per_mol": 10639, "highest_polar_longitudinal_frequency_cm-1": 1075, "lines": [{"frequency_cm-1": 37, "symmetry": "B1 (∥ a)", "relative_intensity": 1, "raman_active": true, "kinetic_energy": "Pr 76%"}, {"frequency_cm-1": 43, "symmetry": "A2", "relative_intensity": null, "raman_active": true, "kinetic_energy": "Pr 81%"}, {"frequency_cm-1": 47, "symmetry": "A1 (∥ c)", "relative_intensity": 0, "raman_active": true, "kinetic_energy": "Cl 71%, O 17%"}, {"frequency_cm-1": 56, "symmetry": "B1 (∥ a)", "relative_intensity": 8, "raman_active": true, "kinetic_energy": "Cl 73%, Pr 21%"}, {"frequency_cm-1": 57, "symmetry": "B2 (∥ b)", "relative_intensity": 7, "raman_active": true, "kinetic_energy": "Cl 70%, O 18%"}, {"frequency_cm-1": 76, "symmetry": "A2", "relative_intensity": null, "raman_active": true, "kinetic_energy": "Cl 73%, Pr 22%"}, {"frequency_cm-1": 89, "symmetry": "B2 (∥ b)", "relative_intensity": 2, "raman_active": true, "kinetic_energy": "Cl 59%, O 28%"}, {"frequency_cm-1": 94, "symmetry": "A1 (∥ c)", "relative_intensity": 6, "raman_active": true, "kinetic_energy": "Cl 56%, O 30%"}, {"frequency_cm-1": 99, "symmetry": "A2", "relative_intensity": null, "raman_active": true, "kinetic_energy": "Pr 49%, O 40%"}, {"frequency_cm-1": 108, "symmetry": "B1 (∥ a)", "relative_intensity": 1, "raman_active": true, "kinetic_energy": "Pr 61%, O 32%"}, {"frequency_cm-1": 110, "symmetry": "B2 (∥ b)", "relative_intensity": 0, "raman_active": true, "kinetic_energy": "Pr 84%"}, {"frequency_cm-1": 116, "symmetry": "A1 (∥ c)", "relative_intensity": 0, "raman_active": true, "kinetic_energy": "Pr 76%, O 19%"}, {"frequency_cm-1": 119, "symmetry": "A2", "relative_intensity": null, "raman_active": true, "kinetic_energy": "Pr 88%"}, {"frequency_cm-1": 123, "symmetry": "A1 (∥ c)", "relative_intensity": 0, "raman_active": true, "kinetic_energy": "Pr 87%"}, {"frequency_cm-1": 123, "symmetry": "A2", "relative_intensity": null, "raman_active": true, "kinetic_energy": "Pr 95%"}, {"frequency_cm-1": 130, "symmetry": "B2 (∥ b)", "relative_intensity": 0, "raman_active": true, "kinetic_energy": "Pr 76%"}, {"frequency_cm-1": 132, "symmetry": "B1 (∥ a)", "relative_intensity": 0, "raman_active": true, "kinetic_energy": "Pr 97%"}, {"frequency_cm-1": 132, "symmetry": "A2", "relative_intensity": null, "raman_active": true, "kinetic_energy": "Pr 98%"}, {"frequency_cm-1": 132, "symmetry": "A1 (∥ c)", "relative_intensity": 0, "raman_active": true, "kinetic_energy": "Pr 89%"}, {"frequency_cm-1": 140, "symmetry": "A1 (∥ c)", "relative_intensity": 1, "raman_active": true, "kinetic_energy": "Pr 81%"}, {"frequency_cm-1": 142, "symmetry": "B2 (∥ b)", "relative_intensity": 0, "raman_active": true, "kinetic_energy": "Pr 79%"}, {"frequency_cm-1": 147, "symmetry": "A2", "relative_intensity": null, "raman_active": true, "kinetic_energy": "Pr 63%, O 27%"}, {"frequency_cm-1": 153, "symmetry": "B1 (∥ a)", "relative_intensity": 2, "raman_active": true, "kinetic_energy": "O 54%, Pr 36%"}, {"frequency_cm-1": 160, "symmetry": "B2 (∥ b)", "relative_intensity": 0, "raman_active": true, "kinetic_energy": "O 51%, Pr 28%, P 15%"}, {"frequency_cm-1": 161, "symmetry": "A1 (∥ c)", "relative_intensity": 3, "raman_active": true, "kinetic_energy": "O 39%, Pr 31%"}, {"frequency_cm-1": 174, "symmetry": "A1 (∥ c)", "relative_intensity": 14, "raman_active": true, "kinetic_energy": "O 56%, Pr 27%"}, {"frequency_cm-1": 178, "symmetry": "A2", "relative_intensity": null, "raman_active": true, "kinetic_energy": "Pr 54%, O 46%"}, {"frequency_cm-1": 178, "symmetry": "B2 (∥ b)", "relative_intensity": 13, "raman_active": true, "kinetic_energy": "O 55%, Pr 21%, P 18%", "motion": "shifts PO₄ groups"}, {"frequency_cm-1": 202, "symmetry": "B1 (∥ a)", "relative_intensity": 0, "raman_active": true, "kinetic_energy": "Pr 79%, O 20%"}, {"frequency_cm-1": 205, "symmetry": "A1 (∥ c)", "relative_intensity": 0, "raman_active": true, "kinetic_energy": "Pr 83%"}, {"frequency_cm-1": 208, "symmetry": "B1 (∥ a)", "relative_intensity": 4, "raman_active": true, "kinetic_energy": "Pr 82%, O 16%"}, {"frequency_cm-1": 211, "symmetry": "B2 (∥ b)", "relative_intensity": 2, "raman_active": true, "kinetic_energy": "Pr 95%"}, {"frequency_cm-1": 214, "symmetry": "B2 (∥ b)", "relative_intensity": 0, "raman_active": true, "kinetic_energy": "Pr 93%"}, {"frequency_cm-1": 221, "symmetry": "A2", "relative_intensity": null, "raman_active": true, "kinetic_energy": "O 91%", "motion": "turns PO₄ groups"}, {"frequency_cm-1": 229, "symmetry": "B1 (∥ a)", "relative_intensity": 3, "raman_active": true, "kinetic_energy": "O 64%, Pr 33%", "motion": "turns PO₄ groups"}, {"frequency_cm-1": 235, "symmetry": "A1 (∥ c)", "relative_intensity": 0, "raman_active": true, "kinetic_energy": "O 50%, Cl 31%"}, {"frequency_cm-1": 236, "symmetry": "B2 (∥ b)", "relative_intensity": 0, "raman_active": true, "kinetic_energy": "O 51%, Cl 34%"}, {"frequency_cm-1": 249, "symmetry": "B1 (∥ a)", "relative_intensity": 21, "raman_active": true, "kinetic_energy": "O 63%, Pr 23%", "motion": "stretches Pr–O"}, {"frequency_cm-1": 275, "symmetry": "A2", "relative_intensity": null, "raman_active": true, "kinetic_energy": "O 61%, Pr 20%, P 17%", "motion": "stretches Pr–O"}, {"frequency_cm-1": 295, "symmetry": "A1 (∥ c)", "relative_intensity": 38, "raman_active": true, "kinetic_energy": "O 93%", "motion": "stretches Pr–O"}, {"frequency_cm-1": 297, "symmetry": "A2", "relative_intensity": null, "raman_active": true, "kinetic_energy": "O 93%", "motion": "stretches Pr–O"}, {"frequency_cm-1": 307, "symmetry": "A1 (∥ c)", "relative_intensity": 0, "raman_active": true, "kinetic_energy": "O 96%", "motion": "stretches Pr–O"}, {"frequency_cm-1": 309, "symmetry": "B2 (∥ b)", "relative_intensity": 0, "raman_active": true, "kinetic_energy": "O 100%", "motion": "stretches Pr–O"}, {"frequency_cm-1": 310, "symmetry": "B1 (∥ a)", "relative_intensity": 0, "raman_active": true, "kinetic_energy": "O 100%", "motion": "stretches Pr–O"}, {"frequency_cm-1": 315, "symmetry": "A2", "relative_intensity": null, "raman_active": true, "kinetic_energy": "O 85%", "motion": "stretches Pr–O"}, {"frequency_cm-1": 333, "symmetry": "A2", "relative_intensity": null, "raman_active": true, "kinetic_energy": "O 98%", "motion": "stretches Pr–O"}, {"frequency_cm-1": 336, "symmetry": "A1 (∥ c)", "relative_intensity": 21, "raman_active": true, "kinetic_energy": "O 97%", "motion": "stretches Pr–O"}, {"frequency_cm-1": 339, "symmetry": "B1 (∥ a)", "relative_intensity": 0, "raman_active": true, "kinetic_energy": "O 92%", "motion": "stretches Pr–O"}, {"frequency_cm-1": 341, "symmetry": "B2 (∥ b)", "relative_intensity": 100, "raman_active": true, "kinetic_energy": "O 93%", "motion": "stretches Pr–O"}, {"frequency_cm-1": 378, "symmetry": "A2", "relative_intensity": null, "raman_active": true, "kinetic_energy": "O 94%", "motion": "stretches Pr–O"}, {"frequency_cm-1": 379, "symmetry": "A1 (∥ c)", "relative_intensity": 85, "raman_active": true, "kinetic_energy": "O 94%", "motion": "stretches Pr–O"}, {"frequency_cm-1": 381, "symmetry": "B2 (∥ b)", "relative_intensity": 39, "raman_active": true, "kinetic_energy": "O 98%", "motion": "stretches Pr–O"}, {"frequency_cm-1": 388, "symmetry": "B1 (∥ a)", "relative_intensity": 2, "raman_active": true, "kinetic_energy": "O 98%", "motion": "stretches Pr–O"}, {"frequency_cm-1": 416, "symmetry": "A1 (∥ c)", "relative_intensity": 3, "raman_active": true, "kinetic_energy": "O 99%", "motion": "bends PO₄ groups"}, {"frequency_cm-1": 417, "symmetry": "B2 (∥ b)", "relative_intensity": 3, "raman_active": true, "kinetic_energy": "O 99%", "motion": "bends PO₄ groups"}, {"frequency_cm-1": 445, "symmetry": "B1 (∥ a)", "relative_intensity": 0, "raman_active": true, "kinetic_energy": "O 99%", "motion": "bends PO₄ groups"}, {"frequency_cm-1": 447, "symmetry": "A2", "relative_intensity": null, "raman_active": true, "kinetic_energy": "O 99%", "motion": "bends PO₄ groups"}, {"frequency_cm-1": 452, "symmetry": "B1 (∥ a)", "relative_intensity": 59, "raman_active": true, "kinetic_energy": "O 89%", "motion": "stretches Pr–O"}, {"frequency_cm-1": 467, "symmetry": "A1 (∥ c)", "relative_intensity": 0, "raman_active": true, "kinetic_energy": "O 99%", "motion": "stretches Pr–O"}, {"frequency_cm-1": 469, "symmetry": "A2", "relative_intensity": null, "raman_active": true, "kinetic_energy": "O 99%", "motion": "stretches Pr–O"}, {"frequency_cm-1": 475, "symmetry": "B2 (∥ b)", "relative_intensity": 0, "raman_active": true, "kinetic_energy": "O 99%", "motion": "stretches Pr–O"}, {"frequency_cm-1": 478, "symmetry": "B1 (∥ a)", "relative_intensity": 4, "raman_active": true, "kinetic_energy": "O 99%", "motion": "stretches Pr–O"}, {"frequency_cm-1": 519, "symmetry": "B2 (∥ b)", "relative_intensity": 0, "raman_active": true, "kinetic_energy": "O 90%", "motion": "stretches Pr–O"}, {"frequency_cm-1": 549, "symmetry": "A1 (∥ c)", "relative_intensity": 1, "raman_active": true, "kinetic_energy": "O 80%, P 19%", "motion": "bends PO₄ groups"}, {"frequency_cm-1": 550, "symmetry": "B2 (∥ b)", "relative_intensity": 0, "raman_active": true, "kinetic_energy": "O 80%, P 19%", "motion": "bends PO₄ groups"}, {"frequency_cm-1": 557, "symmetry": "B1 (∥ a)", "relative_intensity": 5, "raman_active": true, "kinetic_energy": "O 95%", "motion": "stretches Pr–O"}, {"frequency_cm-1": 558, "symmetry": "A1 (∥ c)", "relative_intensity": 7, "raman_active": true, "kinetic_energy": "O 82%, P 17%", "motion": "bends PO₄ groups"}, {"frequency_cm-1": 562, "symmetry": "B2 (∥ b)", "relative_intensity": 7, "raman_active": true, "kinetic_energy": "O 78%, P 20%", "motion": "bends PO₄ groups"}, {"frequency_cm-1": 564, "symmetry": "A2", "relative_intensity": null, "raman_active": true, "kinetic_energy": "O 99%", "motion": "stretches Pr–O"}, {"frequency_cm-1": 572, "symmetry": "B2 (∥ b)", "relative_intensity": 0, "raman_active": true, "kinetic_energy": "O 88%", "motion": "stretches Pr–O"}, {"frequency_cm-1": 573, "symmetry": "A1 (∥ c)", "relative_intensity": 1, "raman_active": true, "kinetic_energy": "O 85%", "motion": "stretches Pr–O"}, {"frequency_cm-1": 589, "symmetry": "B1 (∥ a)", "relative_intensity": 4, "raman_active": true, "kinetic_energy": "O 84%, P 16%", "motion": "bends PO₄ groups"}, {"frequency_cm-1": 598, "symmetry": "A2", "relative_intensity": null, "raman_active": true, "kinetic_energy": "O 84%, P 16%", "motion": "bends PO₄ groups"}, {"frequency_cm-1": 938, "symmetry": "A1 (∥ c)", "relative_intensity": 5, "raman_active": true, "kinetic_energy": "O 95%", "motion": "stretches P–O"}, {"frequency_cm-1": 939, "symmetry": "B2 (∥ b)", "relative_intensity": 0, "raman_active": true, "kinetic_energy": "O 95%", "motion": "stretches P–O"}, {"frequency_cm-1": 991, "symmetry": "A1 (∥ c)", "relative_intensity": 37, "raman_active": true, "kinetic_energy": "O 60%, P 40%", "motion": "stretches P–O antisymmetrically"}, {"frequency_cm-1": 992, "symmetry": "B2 (∥ b)", "relative_intensity": 22, "raman_active": true, "kinetic_energy": "O 60%, P 40%", "motion": "stretches P–O antisymmetrically"}, {"frequency_cm-1": 1033, "symmetry": "A1 (∥ c)", "relative_intensity": 22, "raman_active": true, "kinetic_energy": "O 58%, P 42%", "motion": "stretches P–O antisymmetrically"}, {"frequency_cm-1": 1033, "symmetry": "B2 (∥ b)", "relative_intensity": 39, "raman_active": true, "kinetic_energy": "O 58%, P 42%", "motion": "stretches P–O antisymmetrically"}, {"frequency_cm-1": 1039, "symmetry": "B1 (∥ a)", "relative_intensity": 63, "raman_active": true, "kinetic_energy": "O 58%, P 42%", "motion": "stretches P–O antisymmetrically"}, {"frequency_cm-1": 1075, "symmetry": "A2", "relative_intensity": null, "raman_active": true, "kinetic_energy": "O 57%, P 43%", "motion": "stretches P–O antisymmetrically"}]}, "structure": {"cell": {"a": 13.161, "b": 5.824, "c": 5.885}, "sites": [["Pr", "4b", 0.1599, 0.0116, 0], ["Pr", "4b", 0.1668, 0.4927, 0.4717], ["P", "2a", 0, 0.5271, 0.9393], ["O", "2a", 0, 0.4392, 0.69], ["O", "2a", 0, 0.7919, 0.9326], ["O", "4b", 0.0944, 0.4359, 0.064], ["O", "4b", 0.2335, 0.7548, 0.7406], ["O", "4b", 0.2531, 0.7589, 0.2329], ["Cl", "2a", 0, -0.0221, 0.4057]], "relaxed_in": "r²SCAN", "starting_structure": "a calculated one from the Materials Project"}, "ground_state": {"method": "r²SCAN", "program": "our DFT code", "energy_above_hull_meV_per_atom": 2, "magnetic_order_without_4f_moments": "none"}, "notes_on_the_results": {"notes": ["The second strongest line, at 379 cm⁻¹, is 85% as strong as the strongest, so a small error could make them change places.", "The Born charges, as means over directions and each element's atoms, are 3.90 for Pr, 3.64 for P, −2.24 for O and −1.34 for Cl. A line's dipole needn't follow from the mean Born charges, since their principal values run from −3.08 to −1.21 for O.", "The remaining notes are on the crystal's structure and ground state.", "The crystal's relaxation moved far from the starting structure."]}, "run_times": {"this_property": ["Our DFT code, r²SCAN DFPT Γ-point phonons, permittivity and Born charges with their ground state (28 atoms, 24 k-points, 96-point k-mesh for the field's response in a reduced basis): 18 min on 16 vCPUs (AMD EPYC)."]}}